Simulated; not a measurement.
{"formula": "P2S3", "space_group": "Pmn2_1", "property": "band gap under pressure", "method": {"name": "r²SCAN+rVV10, from cells of slightly less and more volume with the shape and atoms relaxed, at 0 K", "program": "dft", "known_error": "In our tests of r²SCAN on nine mostly stiff crystals without moments, the gap's dE/d ln V was on average 1.0 eV from the measured one and its dE/dP 7 meV per GPa, though a soft crystal's error per GPa can be many times that."}, "notes": ["Its molecules, chains or layers are only weakly bound to one another, so the modulus, and any slope per GPa, is rough.", "The remaining notes are on the crystal's structure and ground state.", "The gap in r²SCAN+rVV10 is typically 20 to 30% too narrow, by our tests."], "caution": "Some of these results are doubtful; see the notes after them.", "values": {"gap_slope_with_pressure_meV_per_GPa": -62.8, "gap_slope_with_log_volume_eV": 0.87, "least_direct_gap_slope_with_log_volume_eV": 0.84, "hydrostatic_bulk_modulus_GPa": 13.8}, "structure": {"cell": {"a": 10.699, "b": 5.223, "c": 4.431}, "sites": [["P", "4b", 0.1432, 0.111, 0], ["S", "2a", 0, 0.9267, 0.2609], ["S", "4b", 0.2206, 0.7659, 0.8168]], "relaxed_in": "r²SCAN+rVV10", "starting_structure": "a calculated one from the Alexandria database"}, "ground_state": {"method": "r²SCAN+rVV10", "program": "dft", "energy_above_hull_meV_per_atom": 43, "band_gap_eV": 2.47, "magnetic_order": "none"}, "notes_on_the_results": {"notes": ["With 2% less and more volume (steps of 0.02 in ln V), and the shape and atoms relaxed, the pressure changes by +0.30 and −0.25 GPa, which is a bulk modulus of 13.8 GPa. Each 1% of volume changes a by 0.01%, b by 0.52% and c by 0.48%.", "The r²SCAN+rVV10 gap changes by −16 meV when squeezed and by +18 meV when stretched, so dE/d ln V is 0.87 eV and dE/dP is −62.8 meV per GPa.", "The least direct gap changes by −16 meV when squeezed and by +18 meV when stretched, so its dE/d ln V is 0.84 eV and its dE/dP is −60.8 meV per GPa.", "A slope of under 1 eV in the volume is within the method's error, so even its sign is unsure.", "The remaining notes are on the crystal's structure and ground state.", "Another structure of this formula, one from the Materials Project in space group P2_1/c, made of separate P₄S₆ molecules, lies 33 meV per atom below the crystal."]}, "run_times": {"this_property": ["r²SCAN+rVV10 relaxation in a fixed cell, 6 runs (10 atoms, 168 k-points): from 7 s (1 step) to 27 s (6 steps) on 16 vCPUs, summing to 96 s.", "r²SCAN+rVV10 single point with band energies, 3 runs (10 atoms, 48 k-points, bands at 39 k-points): 23 to 28 s each on 4 vCPUs (Intel Xeon), summing to 79 s.", "Together these used 31 vCPU-minutes."]}}